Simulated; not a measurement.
{"material": "amorphous Zn₇₃Mg₂₀In₇ oxide", "family": "amorphous oxide semiconductors", "design": {"base": "Zn", "second": "In", "second_percent": 7, "third": "Mg", "third_percent": 20, "fourth": null, "fourth_percent": 0}, "nominal_atomic_percent": {"In": 3.44, "Mg": 9.83, "O": 50.86, "Zn": 35.87}, "method": "One cell of this glass, which learned potentials quenched from the melt and DFT then relaxed. One cell's values scatter about the glass's. Springs kept the hot anions from pairing. So fast a quench leaves more disorder than a real glass has, and the composition may really crystallise or unmix. VASP then calculated the cells in r²SCAN+rVV10 at one k-point, without spin. A cell counts as relaxed if no force is over 0.15 eV/Å. A learned potential proposes how the ions follow a strain or a field, and directions in which it slides are pinned. That can leave one cell's modulus a fifth too high. The moduli are Voigt's averages, an upper bound. Neighbours are counted within 1.32 times the cation's usual distance to its three nearest anions, and their means are over the cations. The mean bond length averages each kind of bond's median. The formation energy is from the elements' crystals and molecules, whose runs had their own cutoff and k-meshes, with no correction. The electrons' responses are plain r²SCAN's. The spectrum is of independent electrons on a finer mesh, with the empty bands raised by HSE06's shift. Tauc's line is fitted where α is 30,000 to 200,000 per cm, and no gap is given where it ends well below the cells' lowest transitions. The index is at 633 nm, from ε∞ in a finite field, with that spectrum's dispersion.", "check_against_measurements": {"summary": "Against measurements on dense films and bulk glasses of oxides and oxynitrides, this method's mean error, and its root-mean-square error in a change, were: density 1% low and 5% (45 cases); Young's modulus 18% low and 21% (29 cases); index 1% high and 3% (34 cases); dielectric constant κ 3% low and 37% (76 cases); Tauc gap 13% low and 23% (31 cases, and 1 with no value). Over amorphous materials of all sorts, they were 1% high and 2% for 50 bond lengths, and 1% high and 13% for 53 coordination numbers. No formation energy or thermal conductivity was compared.", "properties": {"density": {"bar": "met", "least_change_taken_as_resolved": "12%"}, "Young's modulus": {"bar": "missed, with an error in a change of 21% (23% among films), against a bar of 11% and 64% for predicting no change", "least_change_taken_as_resolved": "26%"}, "refractive index": {"bar": "missed, with an error in a change of 4.1% among films, against a bar of 3.5% and 19% for predicting no change", "least_change_taken_as_resolved": "7%"}, "dielectric constant κ": {"bar": "missed, with an error in a change of 37% (45% among films), against a bar of 15% and 90% for predicting no change", "least_change_taken_as_resolved": "57%"}, "mean bond length": {"bar": "missed, with an error in a change of 2.7% among films, against a bar of 2% and 22% for predicting no change", "least_change_taken_as_resolved": "4%"}, "mean coordination number": {"bar": "missed, with an error in a change of 13% (15% among films), against a bar of 10% and 69% for predicting no change", "least_change_taken_as_resolved": "17%"}}}, "atoms_in_the_cell": {"In": 2, "Mg": 10, "O": 49, "Zn": 36}, "density_g_per_cm3": 5.071, "youngs_modulus_gpa": 97.196, "mean_coordination": 4.146, "mean_bond_length_angstrom": 1.989, "formation_energy_ev_per_atom": -1.799, "bulk_modulus_gpa": 108.018, "shear_modulus_gpa": 35.998, "failures": [], "structure_from_the_learned_potential": {"cubic_cell_side_angstrom": 10.608, "positions_angstrom": {"In": [[9.873, 8.16, 5.816], [4.92, 1.258, 5.977]], "Mg": [[3.277, 0.132, 8.4], [8.735, 2.575, 4.324], [10.438, 2.678, 9.773], [7.855, 1.23, 9.862], [5.908, 5.751, 6.97], [5.525, 4.757, 0.181], [0.663, 2.502, 1.752], [1.656, 6.205, 5.763], [8.89, 0.645, 1.781], [4.261, 8.112, 7.137]], "O": [[6.867, 2.63, 8.906], [9.354, 9.256, 7.505], [4.203, 4.596, 4.249], [0.92, 0.886, 2.696], [0.118, 7.772, 9.405], [7.031, 0.796, 1.077], [7.008, 2.952, 3.363], [5.424, 3.59, 6.492], [3.27, 8.086, 8.82], [9.433, 2.39, 0.922], [8.927, 3.294, 6.09], [2.826, 9.564, 3.891], [4.138, 0.091, 10.153], [3.24, 1.918, 4.779], [4.156, 3.488, 10.224], [1.394, 10.35, 8.865], [9.588, 4.178, 3.41], [4.451, 5.771, 1.463], [5.117, 7.55, 3.664], [7.421, 4.694, 0.651], [6.92, 0.682, 6.492], [1.961, 8.748, 1.09], [10.307, 6.602, 1.631], [0.819, 0.599, 5.995], [1.406, 1.835, 0.052], [9.707, 9.76, 0.803], [1.878, 6.495, 3.789], [3.702, 6.139, 6.837], [9.678, 4.354, 8.845], [10.487, 8.813, 3.85], [7.384, 9.99, 9.262], [4.017, 1.812, 2.087], [7.876, 8.686, 5.263], [1.414, 8.114, 6.357], [7.028, 5.648, 5.278], [1.886, 5.618, 10.008], [5.679, 0.301, 4.067], [6.133, 7.77, 7.413], [7.671, 7.454, 2.406], [1.639, 4.116, 6.373], [3.949, 9.958, 6.606], [5.454, 8.258, 0.196], [8.86, 0.763, 3.743], [1.831, 4.001, 2.183], [9.4, 1.55, 8.606], [3.57, 1.907, 7.6], [5.981, 5.367, 8.922], [10.195, 6.065, 6.04], [8.225, 7.055, 9.816]], "Zn": [[3.383, 1.785, 0.206], [9.449, 8.388, 2.235], [5.974, 10.154, 10.598], [0.948, 10.433, 0.266], [8.847, 5.11, 5.022], [1.408, 8.511, 8.258], [5.775, 7.292, 1.784], [1.094, 7.134, 0.358], [3.309, 3.248, 3.253], [7.705, 4.359, 9.284], [9.032, 8.921, 9.646], [8.272, 3.611, 1.938], [3.031, 6.106, 8.644], [6.999, 7.311, 4.288], [0.045, 0.162, 4.215], [2.899, 4.636, 0.675], [8.443, 6.308, 0.999], [3.727, 6.171, 3.263], [4.707, 9.325, 3.993], [6.372, 7.353, 9.3], [9.868, 6.187, 9.07], [10.406, 4.184, 6.994], [4.99, 3.056, 8.477], [1.989, 2.149, 6.286], [7.95, 2.133, 7.309], [10.465, 0.241, 7.728], [0.526, 5.328, 2.892], [5.907, 1.517, 2.482], [3.566, 8.799, 0.009], [2.774, 0.736, 3.152], [7.477, 10.485, 4.732], [6.05, 4.088, 4.574], [2.202, 9.79, 5.727], [7.315, 9.398, 7.335], [3.608, 4.236, 6.115], [1.63, 8.307, 3.014]]}}, "structure_relaxed_by_dft": {"cubic_cell_side_angstrom": 10.574, "positions_angstrom": {"In": [[9.849, 8.14, 5.808], [4.909, 1.264, 5.949]], "Mg": [[3.267, 0.156, 8.376], [8.698, 2.577, 4.312], [10.409, 2.697, 9.737], [7.846, 1.237, 9.835], [5.879, 5.732, 6.94], [5.486, 4.741, 0.186], [0.661, 2.478, 1.739], [1.659, 6.178, 5.765], [8.861, 0.641, 1.772], [4.243, 8.078, 7.114]], "O": [[6.842, 2.626, 8.892], [9.325, 9.229, 7.484], [4.188, 4.581, 4.236], [0.93, 0.83, 2.624], [0.12, 7.758, 9.379], [7.017, 0.795, 1.074], [6.983, 2.942, 3.348], [5.431, 3.55, 6.454], [3.278, 8.019, 8.806], [9.403, 2.378, 0.91], [8.902, 3.286, 6.072], [2.824, 9.518, 3.885], [4.123, 0.086, 10.119], [3.218, 1.89, 4.757], [4.128, 3.486, 10.183], [1.407, 10.314, 8.845], [9.542, 4.171, 3.406], [4.41, 5.759, 1.45], [5.094, 7.512, 3.667], [7.372, 4.689, 0.652], [6.898, 0.686, 6.466], [1.961, 8.714, 1.1], [10.27, 6.581, 1.621], [0.807, 0.592, 5.973], [1.405, 1.859, 0.029], [9.671, 9.73, 0.794], [1.856, 6.465, 3.797], [3.691, 6.105, 6.804], [9.639, 4.349, 8.823], [10.448, 8.776, 3.849], [7.365, 9.975, 9.226], [4.0, 1.818, 2.069], [7.858, 8.666, 5.251], [1.422, 8.084, 6.339], [7.005, 5.63, 5.273], [1.848, 5.573, 9.957], [5.661, 0.313, 4.054], [6.113, 7.739, 7.373], [7.651, 7.434, 2.406], [1.634, 4.104, 6.346], [3.949, 9.933, 6.601], [5.445, 8.233, 0.21], [8.849, 0.773, 3.723], [1.803, 3.977, 2.191], [9.378, 1.562, 8.578], [3.553, 1.92, 7.57], [5.924, 5.342, 8.889], [10.164, 6.054, 6.063], [8.19, 7.02, 9.756]], "Zn": [[3.37, 1.778, 0.188], [9.424, 8.367, 2.226], [5.96, 10.122, 10.565], [0.954, 10.408, 0.286], [8.826, 5.106, 5.027], [1.429, 8.473, 8.241], [5.764, 7.254, 1.79], [1.101, 7.106, 0.352], [3.287, 3.236, 3.251], [7.671, 4.361, 9.252], [8.999, 8.895, 9.605], [8.238, 3.602, 1.92], [3.054, 6.05, 8.633], [6.977, 7.288, 4.288], [0.065, 0.164, 4.187], [2.852, 4.595, 0.67], [8.415, 6.293, 0.983], [3.694, 6.153, 3.247], [4.706, 9.291, 3.994], [6.328, 7.333, 9.268], [9.831, 6.188, 8.988], [10.378, 4.156, 6.989], [4.975, 3.062, 8.446], [1.965, 2.143, 6.262], [7.919, 2.137, 7.288], [10.435, 0.239, 7.724], [0.509, 5.314, 2.897], [5.884, 1.52, 2.461], [3.561, 8.758, 0.023], [2.784, 0.704, 3.114], [7.466, 10.459, 4.707], [6.034, 4.088, 4.54], [2.204, 9.762, 5.715], [7.286, 9.375, 7.303], [3.606, 4.206, 6.095], [1.618, 8.271, 3.014]]}}, "run_times": ["melt and quench on the learned potential PET-MAD-S 1.6 (with VASP's single points, to correct its pressure), 6 runs (97 to 102 atoms): 2,483 to 15,496 s each on 16 vCPUs (AMD EPYC, Intel Xeon).", "r²SCAN+rVV10 relaxation in VASP, 6 runs (97 to 102 atoms): 838 to 2,672 s each on 16 vCPUs (AMD EPYC).", "r²SCAN response to a field in VASP, 4 runs (98 to 102 atoms): 2,531 to 3,215 s each on 16 vCPUs (AMD EPYC, Intel Xeon).", "r²SCAN+rVV10 force constants in VASP, 4 runs (98 to 102 atoms): 1,481 to 2,313 s each on 16 vCPUs (AMD EPYC, Intel Xeon).", "r²SCAN+rVV10 elastic constants in VASP, 6 runs (97 to 102 atoms): 1,919 to 3,424 s each on 16 vCPUs (AMD EPYC, Intel Xeon).", "HSE06 levels in VASP, 4 runs (98 to 102 atoms): 246 to 360 s each on 16 vCPUs (AMD EPYC, Intel Xeon).", "r²SCAN optical spectrum in VASP, 4 runs (98 to 102 atoms): 1,849 to 2,213 s each on 16 vCPUs (AMD EPYC, Intel Xeon)."]}